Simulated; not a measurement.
{"formula": "NaBaTbBr6", "space_group": "P-31c", "property": "relaxed structure and formation energy", "method": {"name": "r²SCAN+rVV10", "program": "our DFT code"}, "notes": ["A learned potential took the relaxation's first steps, and DFT finished it. No distortion of lower symmetry was looked for, except any that an order of spins or orbitals brings, so the crystal may be unstable against one.", "The hull is built from a list of measured and predicted phases of these elements, in the same method. Most of those were relaxed by a learned potential and then loosely by DFT, which in a few left the potential's cell as it was.", "Our list of phases has no other structure of this formula, so none was compared.", "Tb is calculated as trivalent, with its 4f electrons held in the core, so their moment and levels are left out. Its PAW file is pslibrary's, regenerated with an added f projector that was set by agreement with VASP.", "Holding 4f in the core leaves false steps in formation energy from one lanthanide to the next. The energy above the hull mostly cancels these steps. A frozen 4f shell overstates the lanthanides' contraction. In our r²SCAN tests against measured cells, insulators' volumes were typically 2% too large with Pr or Nd and 1 to 2% too small with Dy to Tm, against 0.5% too large with Y, La or Lu.", "The gap in r²SCAN+rVV10 is usually too narrow, but the 4f levels that are left out, above all Pr's and Tb's, can really lie inside a wide gap, and make the real one narrower still."], "values": {"formation_energy_eV_per_atom": -2.159, "energy_above_hull_meV_per_atom": 46, "band_gap_eV": 4.89, "gap_is_direct": false, "least_direct_gap_eV": 4.94, "density_g_per_cm3": 4.16, "volume_Å3_per_atom": 35.45, "magnetic_order_without_4f_moments": "none", "dimensions_of_bonding": 3, "is_polar": false, "nearest_neighbours_Å": {"Tb–Br": 2.8, "Na–Br": 2.91, "Ba–Br": 3.21}, "neighbours": {"Na": "6 Br at 2.91 Å [NaBr₆ octahedron, angles 82 to 95°]", "Ba": "6 Br at 3.21 Å [BaBr₆ octahedron]", "Tb": "6 Br at 2.80 Å [TbBr₆ octahedron, angles 86 to 95°]", "Br": "1 Tb at 2.80 Å, 1 Na at 2.91 Å and 1 Ba at 3.21 Å"}, "lowest_mixture_of_other_formulas": [{"formula": "TbBr3", "space_group": "Cmcm", "share_of_atoms": 0.444, "formation_energy_eV_per_atom": -2.144, "structure_is_by_analogy": true}, {"formula": "BaBr2", "space_group": "Pnma", "share_of_atoms": 0.333, "formation_energy_eV_per_atom": -2.556, "structure_is_from": "the Materials Project"}, {"formula": "NaBr", "space_group": "Fm-3m", "share_of_atoms": 0.222, "formation_energy_eV_per_atom": -1.8, "structure_is_from": "the Materials Project"}], "energy_above_that_mixture_meV_per_atom": 46}, "structure": {"cell": {"a": 7.362, "c": 13.596}, "sites": [["Na", "2c", "1/3", "2/3", 0.25], ["Ba", "2b", 0, 0, 0], ["Tb", "2d", "2/3", "1/3", 0.25], ["Br", "12i", 0.0112, 0.3684, 0.6308]], "relaxed_in": "r²SCAN+rVV10", "before_relaxation": {"source": "a calculated one from the Alexandria database", "space_group": "P-31c", "cell": {"a": 7.531, "c": 13.873}, "sites": [["Na", "2c", "1/3", "2/3", 0.25], ["Ba", "2b", 0, 0, 0], ["Tb", "2d", "2/3", "1/3", 0.25], ["Br", "12i", 0.0174, 0.3674, 0.6332]]}}, "notes_on_the_results": {"notes": ["Through its 6 Br, Na shares edges with 3 Tb, and corners with 6 Ba. Through its 6 Br, Ba shares corners with 6 Na and 6 Tb. Through its 6 Br, Tb shares edges with 3 Na, and corners with 6 Ba.", "The formation energy is relative to bcc Na, bcc Ba, hcp Tb (taken without spin, though weak 5d moments would lower that metal by about 20 meV per atom in r²SCAN with 4f frozen) and solid Br₂.", "No moments survive from a start with parallel spins.", "The band gap is indirect, from a point near k = (0.22, 0, 0) to M. At their nearest, the two edges' k-points lie 0.27 Å⁻¹ apart. The least direct gap lies at M. Here k is in the reciprocal axes of the conventional cell."], "on_the_method": {"known_error": "On compounds with a large volume per atom in our tests, it missed measured formation enthalpies by 0.06 eV per atom and volumes by 1.7% on average. Its competing phases and elements may have used any of our builds. Put on one zero, their energies agreed within 0.13 meV per atom in nine of ten, but about one magnetic run in fifty ended in another state."}}, "run_times": {"relaxation_and_ground_state": ["The learned potential PET-OMat, first guess at the structure, which DFT may not use (18 atoms): 12 s on 4 vCPUs (AMD EPYC).", "Our DFT code, r²SCAN+rVV10 single point (18 atoms, 18 k-points, spin-polarised): 27 s on 4 vCPUs (Intel Xeon).", "Our DFT code, r²SCAN+rVV10 relaxation, 2 runs (18 atoms): 10 s (75 k-points, 2 steps) and 32 s (18 k-points, 6 steps) on 16 vCPUs (Intel Xeon).", "Our DFT code, r²SCAN+rVV10 single point with band energies, 3 runs (18 atoms, 18 k-points): from 7 s (bands at 18 k-points) to 10 s (bands at 21 k-points) on 16 vCPUs, summing to 26 s.", "Together these used 21 vCPU-minutes."]}}